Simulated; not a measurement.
{"formula": "AgScSnS4", "space_group": "Imma", "property": "surface energy and band edges", "of": {"face": "(0 1 1)", "termination": "half a plane of Sn, with Ag at 0.72 Å beneath it as cut"}, "method": {"name": "r²SCAN on a slab, with HSE06 for the band edges that are marked so", "program": "dft", "known_error": "In our tests on ten faces, ionisation energies were on average 0.4 eV off in HSE06 and 0.8 in r²SCAN, and up to 1.1 and 1.7 too low (MgO), and seven faces' affinities 0.3 and 0.4 eV off on average, and up to 0.9 and 1.2; the surface energy is untested."}, "notes": ["The band edges given are the crystal's own.", "The surface stress is rough: in our test on one face of a metal, it went from 0.8 to 1.9 N/m with the mesh and the thickness.", "The cut leaves half of one plane on each side, and a face that ends in a whole plane can have very different values.", "The cut breaks 6.0 Sn–S (2.56 to 2.60 Å) and 4.0 Ag–S (2.48 Å) bonds per nm², for the two new faces together.", "The slab is bare and stoichiometric. A learned potential (PET-OMat) chose its cut and starting positions, from which r²SCAN relaxed it, with its middle held. A reconstruction may have been missed.", "The values leave out spin–orbit coupling.", "The remaining notes are on the crystal's structure and ground state.", "r²SCAN puts Cu's and Ag's filled d levels too high, so such a compound's gap is typically 0.6 to 1.1 eV too narrow, and can close."], "caution": "Some of these results are doubtful; see the notes after them.", "values": {"surface_energy_J_per_m2": 0.56, "ionisation_energy_eV": 5.76, "electron_affinity_eV": 5.39, "ionisation_energy_hse06_eV": 6.1, "electron_affinity_hse06_eV": 5.19, "work_function_eV": 5.82, "gap_at_face_eV": 0.0, "tensile_surface_stress_averaged_over_directions_N_per_m": 0.2, "outer_atoms_move_out_from_slab_middle_A": {"Sn": -0.05}}, "structure": {"cell": {"a": 7.577, "b": 7.634, "c": 10.777}, "sites": [["Ag", "4e", 0, 0.25, 0.6343], ["Sc", "4c", 0.25, 0.25, 0.25], ["Sn", "4a", 0, 0, 0], ["S", "8h", 0, 0.0203, 0.2373], ["S", "8i", 0.2323, 0.25, 0.0065]], "relaxed_in": "r²SCAN", "starting_structure": "a calculated one from the Alexandria database", "slab": {"atoms": 84, "thickness_A": 18.7, "surface_cell": {"a": 7.61, "b": 13.14, "gamma": 89.7}}}, "ground_state": {"method": "r²SCAN", "program": "dft", "energy_above_hull_meV_per_atom": 0, "magnetic_order": "none"}, "notes_on_the_results": {"notes": ["Relaxing moves Ag atoms by up to 1.1 Å, so the values are of a face that has rearranged, and may no longer end as it was cut.", "The face has states of its own at the Fermi level. Moments or a larger reconstruction could open a gap and lower the energy.", "HSE06 was run on a mesh that is coarse for a slab with no gap, so its band edges are less sure.", "Another cut of this face, which the learned potential puts about as low or lower, wasn't calculated to the end or failed a check."]}, "run_times": {"this_property": ["The learned potential PET-OMat, first guess at the structure, which DFT may not use (14 atoms): 10 s on 4 vCPUs (AMD EPYC).", "The learned potential PET-OMat, screening and relaxations of candidate slabs, 4 runs (at most 128 atoms): from 80 s (1 face) to 8.5 min (12 faces) on 16 vCPUs (AMD EPYC), summing to 14 min.", "r²SCAN single point, 23 runs: from 17 s (28 atoms, 56 k-points) to 3.7 min (84 atoms, 40 k-points, cell with vacuum) on 16 vCPUs (AMD EPYC), summing to 27 min.", "r²SCAN single point, 5 runs: from 22 s (14 atoms, 112 k-points) to 58 s (28 atoms, 16 k-points, cell with vacuum) on 4 vCPUs (AMD EPYC), summing to 2.8 min.", "r²SCAN relaxation in a fixed cell, 7 runs (cell with vacuum): from 23 s (28 atoms, 9 k-points, 6 steps) to 3.0 min (84 atoms, 6 k-points, 11 steps) on 16 vCPUs (AMD EPYC), summing to 11 min.", "r²SCAN single point with band energies, 2 runs (cell with vacuum): 41 s (42 atoms, 16 k-points, bands at 16 k-points) and 2.9 min (84 atoms, 8 k-points, bands at 17 k-points) on 16 vCPUs (AMD EPYC).", "r²SCAN single point with band energies, 2 runs (14 atoms, bands at 1 k-point): 13 s (48 k-points) and 15 s (4×4×4 k-mesh) on 4 vCPUs (AMD EPYC).", "HSE06 single point with band energies (14 atoms, 48 k-points, bands at 1 k-point): 20 s on 16 vCPUs (AMD EPYC).", "HSE06 single point (14 atoms, 48 k-points): 69 s on 16 vCPUs (AMD EPYC).", "HSE06 single point, 3 runs (cell with vacuum): from 75 s (28 atoms, 9 k-points) to 6.2 min (56 atoms, 6 k-points) on 16 vCPUs (AMD EPYC), summing to 13 min.", "Together these used 19 vCPU-hours.", "These runs were for 6 cuts of its faces together."]}}